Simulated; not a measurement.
{"formula": "CaMg3SiN4", "space_group": "I4_1/a", "property": "elastic stiffness", "method": {"name": "r²SCAN, from the stresses under strains of about 1% with the atoms relaxed, at 0 K", "program": "dft", "known_error": "In our tests of r²SCAN on semiconductors and insulators without moments, the bulk modulus was typically 6% from the measured one (167 crystals), and the shear modulus 4%, mostly too high (57)."}, "notes": ["The constants are the independent ones, in Voigt's notation, with x along a and y in the plane of a and b.", "The first three moduli are a polycrystal's, as Hill's means of Reuss's and Voigt's bounds, and they give the sound speeds and the Debye temperature. The hydrostatic bulk modulus is a single crystal's, in the limit of zero pressure. The minimum conductivity is Cahill's estimate of what vibrations alone would carry in the same solid fully disordered, at high temperature, and isn't the crystal's.", "An elastically stable crystal can still have unstable vibrations.", "The remaining notes are on the crystal's structure and ground state.", "The gap in r²SCAN is typically 20 to 30% too narrow, by our tests."], "structure": {"origin_choice": 2, "cell": {"a": 11.376, "c": 13.413}, "sites": [["Ca", "16f", 0.2255, 0.0148, 0.4037], ["Mg", "16f", 0.0067, 0.3841, 0.3221], ["Mg", "16f", 0.0155, 0.0886, 0.0605], ["Mg", "16f", 0.0294, 0.094, 0.5612], ["Si", "16f", 0.0399, 0.0693, 0.8032], ["N", "16f", 0.0398, 0.3992, 0.9137], ["N", "16f", 0.0539, 0.4289, 0.699], ["N", "16f", 0.0877, 0.4226, 0.1843], ["N", "16f", 0.0992, 0.42, 0.4537]], "relaxed_in": "r²SCAN", "starting_structure": "a measured one from the Crystallography Open Database"}, "values": {"bulk_modulus_GPa": 129, "shear_modulus_GPa": 76.5, "young_modulus_GPa": 192, "poisson_ratio": 0.25, "elastically_stable": true, "elastic_constants_GPa": {"C11": 223, "C12": 81.9, "C13": 80.2, "C33": 234, "C44": 69.7, "C66": 102, "C16": -0.6}, "density_g_per_cm3": 3.02, "hydrostatic_bulk_modulus_GPa": 129, "bulk_modulus_bounds_GPa": [129, 129], "shear_modulus_bounds_GPa": [75.7, 77.4], "universal_anisotropy_index": 0.11, "bulk_over_shear_modulus": 1.69, "young_moduli_along_x_y_z_GPa": [180, 180, 192], "linear_compressibilities_along_x_y_z_per_TPa": [2.63, 2.63, 2.47], "longitudinal_sound_speed_km_per_s": 8.76, "transverse_sound_speed_km_per_s": 5.04, "mean_sound_speed_km_per_s": 5.59, "debye_temperature_K": 726, "minimum_lattice_thermal_conductivity_W_per_m_K": 2.0}, "ground_state": {"method": "r²SCAN", "program": "dft", "energy_above_hull_meV_per_atom": 0, "magnetic_order": "none"}, "run_times": {"this_property": ["r²SCAN relaxation in a fixed cell for the elastic constants, 5 runs (72 atoms, 3×3×3 k-mesh): from 14 s (1 step) to 72 s (5 steps) on 16 vCPUs (AMD EPYC), summing to 4.1 min."]}}